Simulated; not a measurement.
{"formula": "Pb3(IO3)2Cl4", "space_group": "C2/c", "property": "refractive index and optical absorption", "method": {"name": "r²SCAN with spin–orbit coupling, by independent particles, with the shift that would give HSE06's gap without the coupling, and without excitons, local fields or phonons", "program": "dft", "known_error": "In our tests it missed 15 measured gaps of compounds of Tl, Pb or Bi by 0.4 eV on average, mostly too low, and eight refractive indices were 4% too high."}, "notes": ["Each transition is smeared by 0.1 eV, which limits how well an onset is placed.", "In our tests on five halides of Tl or Pb, HSE06's gap with the coupling was 0.4 to 1.0 eV narrower than the measured one.", "The remaining notes are on the crystal's structure and ground state.", "The gap in r²SCAN is typically 20 to 30% too narrow, by our tests.", "With spin–orbit coupling a gap in r²SCAN is usually too narrow, so it needn't be nearer the real one than the gap without."], "caution": "The crystal's structure or ground state is in some doubt; see the notes after the results.", "structure": {"cell": {"a": 15.474, "b": 7.454, "c": 12.037, "beta": 118.14}, "sites": [["Pb", "4e", 0, 0.174, 0.25], ["Pb", "8f", 0.1972, 0.1423, 0.6765], ["I", "8f", 0.0529, 0.2827, 0.9722], ["Cl", "8f", 0.1227, 0.4551, 0.7681], ["Cl", "8f", 0.2055, 0.0469, 0.3931], ["O", "8f", 0.0054, 0.0856, 0.6223], ["O", "8f", 0.0393, 0.3166, 0.4765], ["O", "8f", 0.1494, 0.1827, 0.1147]], "relaxed_in": "r²SCAN", "starting_structure": "a calculated one from the Materials Project"}, "values": {"refractive_index_at_long_wavelengths": 2.16, "electronic_permittivity": 4.65, "refractive_index_at_589_nm": 2.24, "refractive_index_at_589_nm_by_polarisation": {"at 9° from c": 2.21, "along b": 2.22, "nearly perpendicular to the bc plane": 2.29}, "birefringence_at_long_wavelengths": 0.075, "birefringence_at_589_nm": 0.08, "abbe_number": 19, "onset_of_direct_absorption_at_1_per_μm_eV": 4.13, "onset_above_band_gap_eV": 0.06, "onset_of_direct_absorption_at_10_per_μm_eV": 4.28, "direct_absorption_at_589_nm_per_μm": 0, "efficiency_of_an_ideal_solar_cell_0.5_μm_thick_by_direct_absorption_percent": 0.0}, "ground_state": {"method": "r²SCAN", "program": "dft", "energy_above_hull_meV_per_atom": 0, "magnetic_order": "none"}, "notes_on_the_results": {"notes": ["Every transition is moved up by 0.68 eV, which without the coupling would make the least direct gap 4.42 eV, as in HSE06. The coupling narrows r²SCAN's least direct gap by 0.32 eV, to 3.41 eV, which the shift makes 4.10 eV. It narrows r²SCAN's band gap by 0.31 eV, and the same change turns the 4.39 eV in HSE06 into 4.07 eV.", "The polarisations' onsets lie close together: their spread, from where one reaches 1 per μm to where all do, is 0.03 eV.", "Up to 11 eV, the mean ε₂, smoothed by 0.1 eV, has a peak of 6.8 at 5.7 eV.", "Without the coupling, by the same functional and shift, absorption would reach 1 per μm at 4.47 eV, which is 0.08 eV above its band gap of 4.39 eV; the index at 589 nm would be 2.19; the Abbe number would be 21.7; a film's efficiency would be 0.0%.", "The remaining notes are on the crystal's structure and ground state.", "The ground state's band edges weren't searched for again with spin–orbit coupling, so its gap with that may be too wide."]}, "run_times": {"this_property": ["r²SCAN single point (30 atoms, 18 k-points): 17 s on 4 vCPUs (AMD EPYC).", "r²SCAN single point (30 atoms, 72 k-points): 20 s on 16 vCPUs (AMD EPYC).", "HSE06 single point with band energies (30 atoms, 12 k-points, bands at 9 k-points): 52 s on 16 vCPUs (AMD EPYC).", "r²SCAN+SOC single point with band energies (30 atoms, 18 k-points, with a search for the band edges over many further k-points): 33 s on 16 vCPUs (AMD EPYC).", "r²SCAN+SOC single point with independent-particle optics (30 atoms, 30 k-points, 240-point k-mesh for the optics, 514 bands): 9.6 min on 16 vCPUs (AMD EPYC).", "r²SCAN single point with independent-particle optics, 2 runs (30 atoms, 30 k-points, 257 bands): 48 s (k·p interpolation between the k-points) and 93 s (240-point k-mesh for the optics) on 16 vCPUs (AMD EPYC).", "Together these used 3.7 vCPU-hours."]}}